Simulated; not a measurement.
{"formula": "Rb2Ag2PdCl6", "space_group": "C2/m", "property": "spin–orbit splittings at the band edges", "method": {"name": "r²SCAN with spin–orbit coupling", "program": "dft", "known_error": "In our tests on 11 semiconductors with no atom heavier than tellurium, r²SCAN's split-off energies were typically 5% under the measured ones (in Carrier and Wei, arXiv:cond-mat/0403409), while its gaps are usually too narrow, and its spin splittings have had only one test against measurement (Sakano et al., arXiv:1205.3005)."}, "notes": ["The bands, and so the gap, were made self-consistent with spin–orbit coupling, with no atom moved.", "The crystal has an inversion, which with time reversal keeps every level twofold, so no band's spins are split.", "Coordinates of k are in the reciprocal axes of the conventional cell.", "The remaining notes are on the crystal's structure and ground state.", "r²SCAN+rVV10 puts Cu's and Ag's filled d levels too high, so such a compound's gap is typically 1 to 2 eV too narrow, and can close."], "structure": {"cell": {"a": 15.411, "b": 6.901, "c": 5.478, "beta": 97.57}, "sites": [["Rb", "4i", 0.1968, 0, 0.726], ["Ag", "4i", 0.4612, 0, 0.2425], ["Pd", "2a", 0, 0, 0], ["Cl", "4i", 0.3045, 0, 0.2655], ["Cl", "8j", 0.0795, 0.2327, 0.235]], "relaxed_in": "r²SCAN+rVV10", "starting_structure": "a calculated one from the Alexandria database"}, "values": {"r²SCAN_gap_without_the_coupling_eV": 1.66, "r²SCAN_gap_with_the_coupling_eV": 1.64, "valence_top_at": "Γ", "conduction_bottom_at": "zone-boundary point k = (0.5, 0.5, −0.5)", "valence_spin_splitting_meV": 0, "valence_spin_splitting_coefficient_α_eV_Å": 0, "conduction_spin_splitting_meV": 0, "conduction_spin_splitting_coefficient_α_eV_Å": 0}, "ground_state": {"method": "r²SCAN+rVV10", "program": "dft", "energy_above_hull_meV_per_atom": 30, "magnetic_order": "none"}, "notes_on_the_results": {"notes": ["Without the coupling, neither edge is a threefold level that lies clear of the other bands, so no split-off energy is given."]}, "run_times": {"this_property": ["r²SCAN single point, 2 runs (11 atoms): 16 s (48 k-points) and 29 s (147 k-points) on 4 vCPUs (Intel Xeon).", "r²SCAN single point with band energies (11 atoms, 48 k-points, bands at 78 k-points): 10 s on 16 vCPUs (Intel Xeon).", "r²SCAN single point with band energies (11 atoms, 48 k-points, bands at 12 k-points): 13 s on 4 vCPUs (Intel Xeon).", "r²SCAN+SOC single point with band energies (11 atoms, 48 k-points, with a search for the band edges over many further k-points): 25 s on 16 vCPUs (Intel Xeon).", "Together these used 13 vCPU-minutes."]}}